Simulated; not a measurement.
{"formula": "C17H14BrNO4", "space_group": "P-1", "property": "band gap", "method": {"name": "HSE06, without phonons or spin–orbit coupling, but for the values that name the coupling", "program": "dft", "known_error": ""}, "notes": ["Coordinates of k are in the reciprocal axes of the conventional cell."], "values": {"band_gap_eV": 3.91, "gap_type": "indirect, but nearly direct", "valence_top_at": "zone-boundary point k = (−0.5, 0.5, 0.5)", "conduction_bottom_at": "zone-boundary point k = (0.5, −0.5, 0)", "least_direct_gap_eV": 3.93, "least_direct_gap_at": "zone-boundary point k = (−0.5, 0.5, 0.5)", "band_gap_with_spin_orbit_eV": 3.91}, "structure": {"cell": {"a": 8.598, "b": 8.959, "c": 10.292, "alpha": 91.28, "beta": 95.74, "gamma": 114.53}, "sites": [["C", "2i", 0.0233, 0.4851, 0.2258], ["C", "2i", 0.04, 0.5803, 0.3388], ["C", "2i", 0.0541, 0.9318, 0.8524], ["C", "2i", 0.1012, 0.0481, 0.7606], ["C", "2i", 0.1658, 0.5282, 0.1573], ["C", "2i", 0.1704, 0.9479, 0.9613], ["C", "2i", 0.197, 0.7142, 0.3811], ["C", "2i", 0.2734, 0.343, 0.4523], ["C", "2i", 0.2637, 0.1802, 0.7765], ["C", "2i", 0.3059, 0.3042, 0.6776], ["C", "2i", 0.3256, 0.6623, 0.2013], ["C", "2i", 0.3315, 0.0823, 0.9808], ["C", "2i", 0.3437, 0.5575, 0.0056], ["C", "2i", 0.3413, 0.7571, 0.3163], ["C", "2i", 0.3831, 0.1986, 0.8874], ["C", "2i", 0.4383, 0.6777, 0.1035], ["C", "2i", 0.4152, 0.1636, 0.2046], ["H", "2i", 0.0119, 0.0383, 0.6752], ["H", "2i", 0.0682, 0.449, 0.6059], ["H", "2i", 0.0712, 0.1715, 0.1585], ["H", "2i", 0.0981, 0.6179, 0.8082], ["H", "2i", 0.0871, 0.3715, 0.9837], ["H", "2i", 0.1765, 0.2775, 0.3704], ["H", "2i", 0.2306, 0.8452, 0.1061], ["H", "2i", 0.2669, 0.4585, 0.4788], ["H", "2i", 0.2965, 0.0823, 0.2427], ["H", "2i", 0.4023, 0.3688, 0.4282], ["H", "2i", 0.3796, 0.5273, 0.9143], ["H", "2i", 0.4105, 0.2807, 0.1839], ["H", "2i", 0.4604, 0.8619, 0.3519], ["H", "2i", 0.4747, 0.8145, 0.7232], ["O", "2i", 0.1279, 0.8301, 0.048], ["O", "2i", 0.2337, 0.2351, 0.5573], ["O", "2i", 0.3927, 0.4512, 0.7004], ["O", "2i", 0.4408, 0.0872, 0.089], ["N", "2i", 0.1827, 0.4662, 0.0393], ["Br", "2i", 0.209, 0.8453, 0.5334]], "relaxed_in": "r²SCAN+rVV10", "starting_structure": "a measured one from the Crystallography Open Database"}, "ground_state": {"method": "r²SCAN+rVV10", "program": "dft", "energy_above_hull_meV_per_atom": 262, "band_gap_eV": 3.19, "magnetic_order": "none"}, "notes_on_the_results": {"notes": ["Spin–orbit coupling doesn't change the gap in r²SCAN on this structure, and so is taken not to change HSE06's.", "The remaining notes are on the crystal's structure and ground state.", "Its volume ends 8% smaller than in the measured structure from which it began. The calculation leaves out thermal and zero-point expansion."]}, "run_times": {"this_property": ["HSE06 single point with band energies (74 atoms, 8 k-points, bands at 7 k-points): 59 s on 32 vCPUs (Intel Xeon).", "r²SCAN single point, 2 runs (74 atoms): 22 s (18 k-points) and 35 s (60 k-points) on 16 vCPUs (Intel Xeon).", "r²SCAN single point with band energies, 3 runs (74 atoms, 18 k-points): from 22 s (bands at 15 k-points) to 43 s (bands at 65 k-points) on 16 vCPUs (Intel Xeon), summing to 96 s.", "r²SCAN+SOC single point with band energies (74 atoms, 18 k-points, with a search for the band edges over many further k-points): 70 s on 16 vCPUs (Intel Xeon).", "Together these used 91 vCPU-minutes.", "Of these, the runs added for a study of the band edges with spin–orbit coupling (methods run: r²SCAN, r²SCAN+SOC) used 59 vCPU-minutes.", "A calculation may also rest on runs that weren't added for it."]}}